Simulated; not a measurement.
{"material": "amorphous HfO₂", "defect": "Tl in place of Hf", "method": "These results are calculated by density functional theory, in the hybrid HSE06 unless a key names another functional. The film is modelled by 6 periodic cells, with no surface, which were chosen from 12 for a low energy and a wide gap. First the learned potential PET-MAD-S 1.6 quenched them from the melt at about 70 K/ps, with springs to keep hot anions from pairing. r²SCAN then aged each by keeping whichever of over 100 local disturbances lowered it, and r²SCAN+rVV10 relaxed it to zero stress. Plain r²SCAN then relaxed its atoms once more. Each site is a random Hf atom of a cell. The film only relaxes about the defect, and isn't melted or annealed with it, so an impurity that was there during growth may be bonded otherwise. Our plane-wave PAW DFT code relaxed each charge at fixed volume and spin, first in r²SCAN (500 eV) from distorted starts and from the neighbouring charges' structures, and then in HSE06 (450 eV) from the best of those, at Γ. Spin–orbit coupling and zero-point motion are left out. Charged cells have Kumagai and Oba's correction, and vertical levels that of Gake et al., both in our own code, with the film's dielectric constants from perturbation theory in r²SCAN, at Γ in one to three of its cells.", "known_error": "In our tests, mostly on vacancies, H and main-group guests in oxides and nitrides, a site's thermodynamic level in HSE06 moved by 0.05 eV in VASP at the same structures (root mean square), by 0.2 in a cell four times as large, and by 0.2 with 60% more starts, which moved a mean of six sites by 0.1. Most hardly moved, and a few by 1 eV or more. Those starts moved HSE06's vertical levels by 0.4 eV, and formation energies in both HSE06 and r²SCAN by 0.2, apart from two sites in Si₃N₄. Where we compared them, HSE06's gaps of such cells lay from about 1.5 eV under measured ones (SiO₂ and AlN) to about 1 over (Nb₂O₅), so whether a level near an edge is in a real film's gap isn't settled.", "check_against_measurements": "In HSE06, eleven vertical levels in amorphous oxides were 0.9 eV from measured absorption, photoemission and detrapping energies (root mean square), which misses our bar of 0.6, though an absorption also has the attraction that these leave out. The error in a change was 1.2 eV, against 2.1 for predicting none. HSE06's thermodynamic levels in two silicate glasses failed against redox potentials in melts: under 80% of pairs were in order, and changes were worse than predicting none. A melt compensates each charge and these cells don't, and the errors follow the defect's charge, by about 1 eV for each unit.", "definitions": "A level is the Fermi level at which two relaxed charges are equal in energy, whatever barrier lies between them. A vertical level keeps the atoms of its first charge, and has no attraction between electron and hole. Each method's edges are its own highest filled and lowest empty levels of the same cell with nothing added. They can be tail states, and they and the film's own traps can lie on the miscoordinated atoms that a fast quench leaves. U is the level at which a charge gains an electron less that at which it loses one. It is given only at sites where every carrier is on or beside the defect, and the spin on the Tl changes in both steps with no bond between anions made or broken, so its mean needn't be the difference of the mean levels. A carrier counts as spread if under about half of it lies in a sphere of 15 atoms' volume. So small a cell can't hold a shallow, hydrogen-like state. A state with no unpaired electron is spin-restricted. Each method has its own state of each charge, which is the lowest that it found, except that one with a spread carrier has to be 0.7 eV lower to count, and one with a carrier trapped elsewhere 0.5 eV. Charges that weren't tried can be lower, as the film itself can trap further carriers. A bond is any contact within 0.45 Å of the covalent radii's sum that no third atom bridges at over 80°. Formation energies have the Fermi level at the method's own valence edge, and exchange atoms with hcp Tl and hcp Hf. They leave out what the glass itself gained, where undoing the defect shows a gain. If the Tl held all the change, its formal valence would be the charge plus 4. An atom's spin or share is that in its Voronoi cell.", "charges_tried": ["0", "−1", "−2", "−3"], "site": "3 of 6", "place_angstrom": [6.44, 10.15, 6.79], "bonds_of_the_Hf_that_was_there_in_r2scan": "O at 1.95, O at 2.02, O at 2.03, O at 2.06, O at 2.22, O at 2.26 Å", "the_host_cells_atoms_by_number_of_bonds_in_r2scan": {"Hf": {"5": 1, "6": 13, "7": 21, "8": 1}, "O": {"2": 1, "3": 49, "4": 21, "5": 1}}, "structure_before_relaxing_made_from_the_r2scan_host": {"lattice_angstrom": [[10.938, -0.028, -0.03], [-0.025, 11.198, -0.152], [-0.032, -0.155, 10.97]], "positions_angstrom": {"Hf1": [6.68, 6.66, 3.52], "Hf2": [5.98, 1.16, 1.39], "Hf3": [10.53, 9.28, 6.73], "Hf4": [8.79, 0.35, 9.76], "Hf5": [5.12, 8.15, 1.07], "Hf6": [5.06, 5.29, 9.14], "Hf7": [2.03, 9.23, 1.51], "Hf8": [10.78, 1.2, 7.3], "Hf9": [0.88, 11.02, 4.26], "Hf10": [2.1, 4.07, 8.31], "Hf11": [7.64, 8.37, 9.2], "Hf12": [2.28, 2.23, 1.56], "Hf13": [10.41, 8.07, 0.11], "Hf14": [1.04, 5.84, 5.53], "Hf15": [5.57, 2.1, 8.78], "Hf16": [10.15, 6.3, 8.27], "Hf17": [4.31, 5.18, 5.21], "Hf18": [4.87, 4.41, 1.29], "Hf19": [6.79, 6.37, 6.71], "Hf20": [10.22, 4.42, 2.96], "Hf21": [9.7, 7.99, 3.35], "Hf22": [2.2, 5.89, 10.92], "Hf23": [1.15, -0.02, 10.28], "Hf24": [4.48, 10.11, 9.85], "Hf25": [7.17, 3.62, 3.73], "Hf26": [3.73, 8.35, 4.34], "Hf27": [1.99, 2.65, 5.27], "Hf28": [8.8, 1.16, 4.87], "Hf29": [8.14, 5.59, 0.51], "Hf30": [3.17, 10.43, 6.83], "Hf31": [6.45, 10.24, 3.34], "Hf32": [9.12, 10.87, 1.59], "Hf33": [5.0, 1.33, 5.14], "Hf34": [8.44, 3.49, 8.12], "Hf35": [10.64, 3.07, 10.77], "O36": [4.13, 3.11, 4.81], "O37": [10.12, 0.3, 3.44], "O38": [2.72, 10.81, 8.86], "O39": [5.93, 8.7, 10.24], "O40": [3.45, 8.84, 10.97], "O41": [2.77, 8.72, 6.07], "O42": [6.44, 3.84, 8.11], "O43": [6.55, 6.6, 8.76], "O44": [6.88, 2.2, 5.1], "O45": [9.47, 10.98, 6.2], "O46": [2.85, 4.48, 1.15], "O47": [9.28, 4.02, 1.08], "O48": [10.67, 6.25, 3.95], "O49": [9.57, 6.83, 1.56], "O50": [7.49, 10.39, 8.51], "O51": [5.23, 0.78, 10.31], "O52": [7.72, 0.53, 11.42], "O53": [2.3, 9.81, 3.5], "O54": [0.19, 7.32, 6.65], "O55": [2.79, 6.46, 4.64], "O56": [10.61, 10.83, 8.56], "O57": [3.47, 7.97, 2.3], "O58": [5.57, 10.28, 1.34], "O59": [8.95, 9.64, -0.3], "O60": [5.37, 0.91, 7.2], "O61": [8.14, 7.46, 4.57], "O62": [7.1, 8.33, 7.02], "O63": [10.7, 9.17, 4.68], "O64": [1.09, 4.36, 10.06], "O65": [9.1, 3.02, 3.86], "O66": [0.47, 6.8, 9.77], "O67": [8.19, 9.33, 2.62], "O68": [4.89, 10.07, 5.2], "O69": [5.29, 7.09, 5.11], "O70": [1.27, 7.32, 1.15], "O71": [0.41, 4.92, 7.39], "O72": [1.51, 1.97, 10.61], "O73": [8.54, 5.43, 7.22], "O74": [4.37, 6.29, 0.14], "O75": [7.69, 0.67, 2.88], "O76": [10.01, 2.09, 9.04], "O77": [4.01, 3.38, 8.98], "O78": [9.32, 4.5, 9.63], "O79": [0.77, 4.07, 4.46], "O80": [5.13, 5.16, 3.13], "O81": [9.46, 8.28, 8.15], "O82": [4.26, 2.41, 1.27], "O83": [7.54, 1.86, 9.11], "O84": [6.68, 6.8, 1.4], "O85": [0.9, 9.48, -0.3], "O86": [7.26, 10.9, 5.1], "O87": [6.61, 5.03, 5.09], "O88": [9.15, 2.34, 6.62], "O89": [2.61, 4.49, 6.27], "O90": [5.66, 8.41, 3.12], "O91": [1.95, 1.58, 3.46], "O92": [3.05, 0.81, 5.67], "O93": [2.23, 11.33, 0.97], "O94": [5.2, 0.71, 3.31], "O95": [0.23, 1.56, 5.35], "O96": [3.02, 5.78, 8.99], "O97": [1.09, 10.68, 6.47], "O98": [4.92, 5.58, 7.08], "O99": [10.31, 0.84, 0.31], "O100": [0.56, 3.38, 1.78], "O101": [10.72, 9.29, 1.93], "O102": [6.3, 4.62, -0.23], "O103": [8.11, 5.24, 2.87], "O104": [4.79, 9.66, 7.92], "O105": [6.48, 3.09, 1.97], "O106": [8.74, 6.89, 10.13], "O107": [1.59, 2.31, 7.4], "Tl108": [6.44, 10.15, 6.79]}}, "gap_in_hse06_ev": 5.76, "gap_in_r2scan_ev": 4.62, "levels": [{"charges": "0/−1", "above_valence_edge_in_hse06_ev": 0.99, "below_conduction_edge_in_hse06_ev": 4.76, "above_valence_edge_in_r2scan_ev": 0.35, "notes_on_hse06": ["Here a carrier lies mainly on the film's atoms beyond the defect's first neighbours at charge 0, in a trap that the film has anyway or that the defect made."]}, {"charges": "−1/−2", "above_valence_edge_in_hse06_ev": 3.97, "below_conduction_edge_in_hse06_ev": 1.79, "above_valence_edge_in_r2scan_ev": 3.01}, {"charges": "−2/−3", "above_valence_edge_in_hse06_ev": 2.36, "below_conduction_edge_in_hse06_ev": 3.4, "above_valence_edge_in_r2scan_ev": 1.58}, {"charges": "−1/−3", "above_valence_edge_in_hse06_ev": 3.16, "below_conduction_edge_in_hse06_ev": 2.6, "above_valence_edge_in_r2scan_ev": 2.3}], "vertical_levels": [{"from_charge": "−1", "to_charge": "−2", "above_valence_edge_in_hse06_ev": 5.32, "below_conduction_edge_in_hse06_ev": 0.44}, {"from_charge": "−2", "to_charge": "−1", "above_valence_edge_in_hse06_ev": 1.67, "below_conduction_edge_in_hse06_ev": 4.08}, {"from_charge": "−2", "to_charge": "−3", "above_valence_edge_in_hse06_ev": 3.82, "below_conduction_edge_in_hse06_ev": 1.93}, {"from_charge": "−3", "to_charge": "−2", "above_valence_edge_in_hse06_ev": 1.08, "below_conduction_edge_in_hse06_ev": 4.67}], "u_by_charge_in_hse06_ev": {"−2": -1.61}, "states_in_hse06": [{"charge": "0", "unpaired_electrons": 1, "carriers": "some trapped elsewhere in the film", "lowest_of_the_charges_tried_at_fermi_levels": "below 0.99 eV", "formation_energy_in_r2scan_ev": 10.19, "bonds_of_the_added_Tl": "O at 2.08, O at 2.12, O at 2.15, O at 2.19, O at 2.33 Å", "atoms_with_most_spin": [{"atom": "O58", "spin": 0.66, "from_the_added_atom_angstrom": 5.5, "bonds": "Hf at 2.24, Hf at 2.33, Hf at 2.39, Hf at 2.46 Å"}, {"atom": "O39", "spin": 0.28, "from_the_added_atom_angstrom": 4.0, "bonds": "Hf at 2.10, Hf at 2.11, Hf at 2.12 Å"}], "other_minima": [{"uncorrected_energy_over_this_in_hse06_ev": 0.42, "unpaired_electrons": 1}, {"uncorrected_energy_over_this_in_hse06_ev": 0.52, "unpaired_electrons": 1, "carriers": "on or beside the defect"}], "unpaired_electrons_tried_in_either_method": [1], "starts": {"HSE06": 3, "r²SCAN": 9}, "largest_force_ev_per_angstrom": 0.042, "relaxed_positions_of_atoms_that_moved_over_0.15_angstrom": {"Hf5": [5.06, 8.01, 1.05], "Hf33": [4.89, 1.25, 5.0], "O39": [6.01, 8.8, 10.41], "O41": [2.9, 8.83, 6.07], "O43": [6.42, 6.65, 8.85], "O44": [6.8, 2.08, 5.04], "O58": [5.56, 10.28, 1.14], "O60": [5.02, 0.97, 7.1], "O62": [7.35, 8.18, 7.11], "O68": [4.94, 10.18, 4.98], "O81": [9.62, 8.31, 8.34], "O83": [7.49, 1.77, 8.93], "O86": [7.46, 10.77, 4.97], "O92": [2.92, 0.73, 5.51], "O94": [5.21, 0.6, 3.12]}}, {"charge": "−1", "unpaired_electrons": 0, "lowest_of_the_charges_tried_at_fermi_levels": "above 0.99 eV and below 3.16 eV", "formation_energy_in_r2scan_ev": 10.55, "correction_included_in_hse06_ev": 0.18, "bonds_of_the_added_Tl": "O at 2.05, O at 2.12, O at 2.16, O at 2.17, O at 2.40 Å", "unpaired_electrons_tried_in_either_method": [0], "starts": {"HSE06": 1, "r²SCAN": 9}, "largest_force_ev_per_angstrom": 0.04, "relaxed_positions_of_atoms_that_moved_over_0.15_angstrom": {"O60": [5.05, 0.95, 7.18], "O62": [7.39, 8.17, 7.09], "O68": [4.87, 10.15, 4.96], "O81": [9.64, 8.3, 8.35], "O83": [7.5, 1.77, 8.96], "O92": [2.95, 0.76, 5.55], "Tl108": [6.53, 10.07, 6.7]}}, {"charge": "−2", "unpaired_electrons": 1, "carriers": "on or beside the defect", "formation_energy_in_r2scan_ev": 13.55, "correction_included_in_hse06_ev": 0.57, "bonds_of_the_added_Tl": "O at 2.34, O at 2.35, O at 2.36, O at 2.36 Å", "atoms_with_most_spin": [{"atom": "Tl108", "spin": 0.41}, {"atom": "O62", "spin": 0.14, "from_the_added_atom_angstrom": 2.4, "bonds": "Hf at 2.15, Hf at 2.26, Hf at 2.28, Tl at 2.36 Å"}, {"atom": "O86", "spin": 0.14, "from_the_added_atom_angstrom": 2.4, "bonds": "Hf at 2.05, Hf at 2.08, Tl at 2.36, Hf at 2.41 Å"}, {"atom": "O104", "spin": 0.11, "from_the_added_atom_angstrom": 2.3, "bonds": "Hf at 1.96, Hf at 2.09, Tl at 2.35 Å"}], "unpaired_electrons_tried_in_either_method": [1], "starts": {"HSE06": 1, "r²SCAN": 12}, "largest_force_ev_per_angstrom": 0.042, "relaxed_positions_of_atoms_that_moved_over_0.15_angstrom": {"Hf2": [6.07, 1.51, 1.06], "Hf3": [10.22, 9.17, 7.1], "Hf4": [8.67, 0.57, 9.6], "Hf5": [4.97, 8.1, 1.05], "Hf6": [5.15, 5.31, 8.97], "Hf7": [1.94, 9.27, 1.68], "Hf8": [10.96, 1.11, 7.26], "Hf9": [0.49, 10.55, 4.44], "Hf10": [2.24, 3.97, 8.28], "Hf11": [7.69, 8.32, 9.39], "Hf12": [2.37, 2.38, 1.46], "Hf13": [10.35, 7.86, 0.08], "Hf15": [5.83, 2.05, 8.73], "Hf16": [10.17, 6.15, 8.34], "Hf18": [4.87, 4.63, 1.24], "Hf19": [7.04, 6.53, 6.55], "Hf21": [9.58, 7.87, 3.51], "Hf23": [1.03, -0.04, 10.4], "Hf24": [4.44, 10.16, 10.02], "Hf25": [6.96, 3.55, 3.73], "Hf26": [3.9, 8.65, 4.33], "Hf27": [2.2, 2.55, 5.18], "Hf28": [8.82, 1.28, 5.03], "Hf29": [7.96, 5.45, 0.7], "Hf30": [3.18, 10.7, 7.06], "Hf31": [6.53, 10.44, 2.94], "Hf32": [9.44, 10.63, 1.57], "Hf33": [5.22, 1.26, 5.13], "Hf34": [8.58, 3.42, 7.87], "O36": [4.42, 3.16, 4.95], "O37": [9.93, 0.31, 3.55], "O38": [2.57, 10.75, 9.06], "O39": [5.91, 8.68, 10.41], "O40": [3.29, 8.86, 11.06], "O41": [3.24, 9.04, 6.12], "O42": [6.64, 3.86, 8.24], "O43": [6.5, 6.84, 8.55], "O44": [7.07, 2.41, 5.41], "O47": [9.4, 4.14, 1.03], "O49": [9.42, 6.93, 1.65], "O50": [7.57, 10.26, 8.83], "O51": [5.01, 0.87, 10.19], "O52": [7.31, 1.78, 10.47], "O53": [2.18, 9.84, 3.66], "O54": [0.1, 7.28, 6.82], "O55": [2.73, 6.54, 4.84], "O58": [5.3, 10.67, 1.22], "O59": [8.8, 9.35, 0.08], "O60": [5.18, 0.95, 7.2], "O61": [8.02, 7.34, 4.71], "O62": [8.13, 8.27, 7.18], "O63": [10.38, 8.93, 5.03], "O64": [1.22, 4.23, 10.04], "O65": [8.93, 2.93, 3.7], "O66": [0.5, 6.58, 9.85], "O67": [8.27, 9.34, 2.79], "O68": [4.89, 10.45, 4.29], "O69": [5.32, 7.25, 5.06], "O73": [8.61, 5.39, 7.08], "O75": [7.73, 0.41, 1.78], "O77": [4.19, 3.38, 8.8], "O78": [9.49, 4.38, 9.4], "O81": [9.85, 8.21, 8.89], "O82": [4.34, 2.64, 1.11], "O83": [7.72, 1.52, 8.03], "O84": [6.42, 6.6, 1.45], "O85": [0.45, 9.64, 0.17], "O86": [7.22, 11.18, 4.75], "O88": [9.67, 2.52, 6.43], "O90": [5.8, 8.51, 2.91], "O91": [2.49, 2.06, 3.34], "O92": [3.24, 0.84, 5.67], "O93": [2.09, 11.37, 1.08], "O94": [5.94, 1.53, 3.2], "O95": [0.59, 1.28, 5.28], "O97": [1.05, 10.44, 6.61], "O98": [5.12, 5.6, 6.98], "O99": [10.05, 0.9, 0.26], "O101": [10.87, 9.3, 2.54], "O102": [6.24, 4.83, -0.36], "O104": [4.74, 9.8, 8.13], "O105": [6.63, 3.51, 1.7], "O106": [8.61, 6.61, 10.22], "O107": [1.75, 2.15, 7.49], "Tl108": [6.61, 10.01, 6.71]}}, {"charge": "−3", "unpaired_electrons": 0, "carriers": "on or beside the defect", "lowest_of_the_charges_tried_at_fermi_levels": "above 3.16 eV", "formation_energy_in_r2scan_ev": 15.14, "correction_included_in_hse06_ev": 1.06, "bonds_of_the_added_Tl": "O at 2.48, O at 2.53, O at 2.54 Å", "unpaired_electrons_tried_in_either_method": [0, 2], "starts": {"HSE06": 1, "r²SCAN": 28}, "largest_force_ev_per_angstrom": 0.026, "relaxed_positions_of_atoms_that_moved_over_0.15_angstrom": {"Hf2": [6.11, 1.54, 1.06], "Hf3": [10.29, 9.14, 7.19], "Hf4": [8.7, 0.53, 9.55], "Hf5": [4.96, 8.08, 1.04], "Hf6": [5.15, 5.3, 8.95], "Hf7": [1.94, 9.28, 1.73], "Hf8": [11.01, 1.09, 7.26], "Hf9": [0.46, 10.5, 4.51], "Hf10": [2.22, 3.97, 8.27], "Hf11": [7.71, 8.3, 9.44], "Hf12": [2.39, 2.4, 1.47], "Hf13": [10.38, 7.85, 0.11], "Hf15": [5.84, 2.04, 8.7], "Hf18": [4.9, 4.64, 1.23], "Hf19": [7.11, 6.45, 6.58], "Hf20": [10.23, 4.28, 3.04], "Hf21": [9.57, 7.85, 3.55], "Hf23": [1.01, -0.04, 10.45], "Hf24": [4.4, 10.23, 10.1], "Hf25": [6.95, 3.54, 3.73], "Hf26": [3.93, 8.7, 4.33], "Hf27": [2.24, 2.53, 5.19], "Hf28": [8.82, 1.26, 5.04], "Hf29": [7.97, 5.43, 0.71], "Hf30": [3.23, 10.73, 7.12], "Hf31": [6.56, 10.45, 2.92], "Hf32": [9.47, 10.59, 1.59], "Hf33": [5.27, 1.25, 5.14], "Hf34": [8.61, 3.38, 7.88], "O36": [4.43, 3.15, 4.99], "O37": [9.95, 0.3, 3.56], "O38": [2.54, 10.78, 9.11], "O39": [5.92, 8.73, 10.45], "O40": [3.28, 8.85, 11.09], "O41": [3.37, 9.09, 6.15], "O42": [6.66, 3.84, 8.23], "O43": [6.48, 6.85, 8.55], "O44": [7.08, 2.43, 5.43], "O47": [9.42, 4.13, 1.06], "O48": [10.6, 6.11, 4.05], "O49": [9.42, 6.92, 1.66], "O50": [7.8, 10.14, 8.68], "O51": [5.01, 0.93, 10.2], "O52": [7.33, 1.73, 10.45], "O53": [2.17, 9.82, 3.72], "O54": [0.23, 7.29, 6.91], "O55": [2.7, 6.52, 4.86], "O57": [3.44, 8.05, 2.43], "O58": [5.3, 10.75, 1.22], "O59": [8.76, 9.32, 0.14], "O60": [5.2, 0.91, 7.2], "O61": [7.98, 7.34, 4.76], "O62": [8.5, 7.82, 7.39], "O63": [10.36, 8.86, 5.11], "O64": [1.25, 4.17, 10.06], "O65": [8.93, 2.91, 3.7], "O66": [0.43, 6.45, 9.9], "O67": [8.29, 9.34, 2.83], "O68": [4.89, 10.49, 4.2], "O69": [5.24, 7.2, 4.98], "O72": [1.4, 1.87, 10.62], "O73": [8.65, 5.25, 7.02], "O75": [7.76, 0.41, 1.78], "O77": [4.19, 3.38, 8.78], "O78": [9.46, 4.36, 9.43], "O81": [10.07, 8.3, 9.05], "O82": [4.37, 2.67, 1.11], "O83": [7.74, 1.49, 8.01], "O84": [6.41, 6.57, 1.45], "O85": [0.37, 9.7, 0.31], "O86": [7.21, 11.22, 4.7], "O88": [9.7, 2.48, 6.43], "O90": [5.83, 8.52, 2.88], "O91": [2.53, 2.07, 3.34], "O92": [3.28, 0.83, 5.68], "O94": [5.96, 1.62, 3.19], "O95": [0.65, 1.24, 5.28], "O97": [1.1, 10.4, 6.64], "O98": [5.12, 5.6, 6.97], "O99": [10.04, 0.89, 0.26], "O101": [10.88, 9.25, 2.63], "O102": [6.26, 4.84, -0.39], "O104": [4.72, 9.86, 8.24], "O105": [6.69, 3.55, 1.65], "O106": [8.63, 6.6, 10.21], "O107": [1.79, 2.13, 7.51], "Tl108": [6.52, 9.63, 6.56]}}]}